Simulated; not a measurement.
{"formula": "NpAmO3", "space_group": "Pnma", "property": "magnetic ordering temperature, exchange couplings and magnons", "method": {"name": "r²SCAN+U (U = 1 eV on Np) fit to collinear orders' energies, with a classical Monte Carlo", "program": "The DFT code and UppASD 6.0.2", "known_error": "Our tests had too few crystals with such spins to give its error."}, "notes": ["Because of the f moments of Am and Np, none of the figures below is given as a value.", "The couplings are from the energies of collinear orders, with the relaxed crystal held. 24 runs were made, in cells of up to 40 atoms. The k-meshes have 32 to 72 points.", "The Curie–Weiss temperature is much rougher than an ordering temperature, and can have the wrong sign where couplings compete.", "With a U the couplings and magnons may still be too strong. Classical spins order too low, which can hide that in the temperature.", "The remaining notes are on the crystal's structure and ground state.", "Nearly all the compounds of Am from which the hull is built are copies of like elements' compounds, so a missing competing phase is likelier than usual.", "A partly filled 5f shell has several states in r²SCAN, and a calculation can end in one that is up to 0.1 eV per atom above the lowest, with another gap and another ranking of the magnetic orders. In our tests against measurement, r²SCAN bound trivalent americium too weakly, by about 0.8 eV for each Am atom, and tetravalent by 0.4. So it can make americium divalent where it really isn't.", "The ground state's moments on neptunium and americium are the spins alone, without the orbital moments that spin–orbit coupling brings. The real moments on neptunium and americium, and their order, may be quite different, or they may vanish.", "r²SCAN puts the filled 5f levels of americium too high and the empty ones too low, so the real gap may be much wider than r²SCAN's, as it was by 1.5 to 2 eV in our tests of three dioxides.", "With spin–orbit coupling a gap in r²SCAN+U is usually too narrow, so it needn't be nearer the real one than the gap without.", "r²SCAN+U can choose the wrong magnetic order, or give one to a crystal that really has none."], "structure": {"cell": {"a": 6.142, "b": 8.595, "c": 5.95}, "sites": [["Np", "4a", 0, 0, 0], ["Am", "4c", 0.0511, 0.25, 0.4794], ["O", "4c", 0.4474, 0.25, 0.629], ["O", "8d", 0.1993, 0.5705, 0.6975]], "relaxed_in": "r²SCAN+U (U = 1 eV on Np)", "starting_structure": "a guess, made by putting other elements into another crystal's structure, with its cell estimated from like compounds, by learned potentials and a fit to DFT's volumes"}, "values": {"curie_temperature_K": null}, "ground_state": {"method": "r²SCAN+U", "program": "dft", "energy_above_hull_meV_per_atom": 22, "magnetic_order": "ferromagnetic"}, "notes_on_the_results": {"notes": ["They are fitted to E = −Σ J e·e over pairs of unit vectors, so a positive J favours parallel spins. There are 16 couplings, out to 6.1 Å, which take in those of longer bonds. Of the couplings, 1 is too small to tell from none, and taken as none. The fit misses the energies by 0.16 meV per spin, where those energies span 73 meV per spin. The spins are Np 3.0 and Am 7.0 μB, by the orders' net moments. Spin–orbit coupling is left out, and the functional describes the f moments of Am and Np badly, so what follows may be far from the truth.", "The chief couplings in meV, each with the first atom's number of such neighbours: Np–Am +13.2 (2 at 3.50 Å), +11.2 (2 at 3.58 Å), +7.2 (2 at 3.78 Å), +5.0 (2 at 4.01 Å); Am–Am −0.45 (2 at 4.11 Å), −1.1 (2 at 4.35 Å), −1.0 (2 at 4.45 Å), +0.6 (4 at 5.77 Å), +1.9 (2 at 5.95 Å), −0.48 (2 at 6.14 Å); Np–Np +0.9 (4 at 4.28 Å), +2.0 (2 at 4.30 Å), −1.5 (2 at 5.95 Å), −0.31 (4 at 6.06 Å), −0.25 (4 at 6.06 Å).", "All of one atom's couplings add up to: Np +75.3, Am +73.5 meV.", "In the model this order is stable against every small turn, so no spiral, canting or other order lies lower.", "In a classical Monte Carlo (UppASD) it orders at 215 K, against 288 K in mean field. The Curie–Weiss temperature is +207 K for these classical spins.", "Magnons, by UppASD's linear spin-wave theory without anisotropy: their band is 70 meV wide, and the stiffness D of ħω = Dq² is 64 meV Å², the geometric mean of three principal values that run from 57 to 71. That is an exchange stiffness A of 3.3 pJ/m.", "With the same couplings, quantum spins that all had one S would have mean-field and Curie–Weiss temperatures (S + 1)/S times as large as these classical ones. But the model's moments differ in size, and if the real spins do too, no such factor holds."]}, "run_times": {"this_property": ["r²SCAN+U single point, 24 runs (spin-polarised): from 30 s (20 atoms, 72 k-points) to 14 min (40 atoms, 32 k-points) on 16 vCPUs, summing to 81 min.", "UppASD, classical Heisenberg Monte Carlo temperature scan with the model's ground state and spin waves (8 spins and 92 couplings per cell, supercells of some thousands of spins): 26 s on 16 vCPUs (AMD EPYC).", "Together these used 22 vCPU-hours."]}}